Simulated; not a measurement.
{"formula": "SrMg5Si2", "space_group": "Immm", "property": "optical response and colour of a metal", "method": {"name": "r²SCAN", "program": "dft", "known_error": "In our tests on 21 metals, its reflectance near 633 nm missed the measured one by 4 percentage points in the median, but by 19 to 28 in copper, TiN and AuAl₂, and in an earlier test by 38 in VN."}, "notes": ["The spectrum is that of independent particles, without local fields or spin–orbit coupling. The free electrons' damping isn't calculated, but taken as 0.1 eV. The transitions between bands are smeared by 0.1 eV, and their lifetimes, which would smooth peaks and dips, are left out.", "A reflectance is a flat surface's at normal incidence, and the colour is that of its mirror reflection in daylight. They and ε are means over polarisations. The film is free-standing and has that mean ε, and the sunlight is AM1.5G. The sphere is far smaller than the wavelength, and a value for a range is a mean over photon energy.", "The lowest plasmon is taken as the first energy at which ε₁ rises through zero with an ε₂ under 2, or under 5 if that zero is sharp. The strongest peak of energy loss can lie far higher. Over 8 eV ε₁ often grazes zero, so the plasmon can be many eV wide, and another zero could have counted. Its energy hasn't been tested against measurement."], "values": {"unscreened_plasma_energy_of_free_electrons_eV": 2.49, "least_unscreened_plasma_energy_over_polarisations_eV": 2.19, "polarisation_of_plasmon_and_onset": "along b", "lowest_plasmon_eV": 12.16, "interband_onset_eV": null, "reflectance_percent": {"450 nm": 56, "550 nm": 58, "633 nm": 54, "650 nm": 53}, "permittivity_at_633_nm": {"ε1": 10, "ε2": 24}, "interband_ε2": {"0.5 eV": 19, "0.75 eV": 24, "1 eV": 23, "1.25 eV": 21, "1.5 eV": 18, "2 eV": 24, "3 eV": 20, "5 eV": 3.7}, "colour_CIELAB": {"L*": 80, "a*": -2, "b*": 0, "C*": 2}, "sunlight_absorbed_by_an_opaque_piece_percent": 47, "daylight_through_a_10_nm_film_percent": 16, "width_of_hyperbolic_range_eV": 0.0, "absorption_of_a_small_sphere_in_water_um2_per_um3": {"400 to 700 nm": 10, "700 to 1350 nm": 4.1}, "mean_interband_ε2_from_800_to_2500_nm": 22}, "structure": {"cell": {"a": 4.294, "b": 8.056, "c": 10.645}, "sites": [["Sr", "2a", 0, 0, 0], ["Mg", "2d", 0.5, 0, 0.5], ["Mg", "8l", 0, 0.1843, 0.3475], ["Si", "4j", 0.5, 0, 0.2437]], "relaxed_in": "r²SCAN", "starting_structure": "a calculated one from the Alexandria database"}, "ground_state": {"method": "r²SCAN", "program": "dft", "energy_above_hull_meV_per_atom": 37, "magnetic_order": "none"}, "notes_on_the_results": {"notes": ["The free electrons' plasma energy is 2.49 eV (2.2 along a, 2.7 along b and 2.6 along c). The plasmon is given for light polarised along b, where the crystal conducts best. That polarisation's ε₁ first rises through zero at 0.45 eV, but with an ε₂ of 29 that is too damped to count as a plasmon. The lowest zero that is sharp, or has little loss, is the plasmon at 12.16 eV.", "Up to 8 eV, the mean ε₂ of the transitions between bands has local peaks of 25 at 0.8 eV and 30 at 2.2 eV. For light polarised along b, the ε₂ of the transitions between bands is already over 1 at 0.3 eV, the lowest energy that is looked at, so no onset is given. A clear window, in which it stays under 1 just above the plasmon, is looked for only where the plasmon lies under 5 eV.", "At 633 nm, depending on the polarisation, it reflects 50% along a, 57% along b and 55% along c, a contrast of 7 points.", "The absorption of a small sphere of it in water has no strong, clear peak between 0.5 and 5 eV, but rises to 123 μm² per μm³ by 5 eV. The sphere's plasmon needs ε₁ near −3.5 and a small ε₂.", "From 2.28 eV to 2.74 eV, ε₁ is negative for one polarisation and positive for another, and that is the widest of several such stretches. But to count as hyperbolic it has to be larger in size than ε₂ in both, and no such range is 0.05 eV wide. Within that stretch it comes nearest at 2.56 eV, where ε is −2.6 + 23i along a, −3.6 + 22i along b and 2.6 + 19i along c."]}, "run_times": {"this_property": ["r²SCAN single point with independent-particle optics (8 atoms, 320 k-points, 80-point k-mesh for the optics, 92 bands, k·p interpolation between the k-points): 51 s on 4 vCPUs (AMD EPYC)."]}}